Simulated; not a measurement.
{"formula": "RbK2PuO5", "space_group": "Immm", "property": "electric field gradients and quadrupole couplings", "method": {"name": "r²SCAN+U (U = 1 eV on Pu)", "program": "dft", "known_error": "In our tests on 74 crystals, none a known magnet or with a U, 83 quadrupole couplings lay typically 10% from the measured ones, but small ones can be far off, and in four salts with nearly degenerate d orbitals Fe's Mössbauer splittings were mostly 1.6 to 3 times too large."}, "notes": ["The gradients are for atoms at rest. Vzz is the tensor's principal value of largest size. A coupling is the size of eQVzz/h, for the isotope's tabulated quadrupole moment Q (Stone, IAEA, INDC(NDS)-0833, 2021). A site's number counts its element's sites in the structure's order.", "Spin–orbit coupling is left out, which can move the gradients at and beside Pu. In our tests it moved some heavy elements' by next to nothing, and Bi's in Bi₂Se₃ by over half.", "The gradients are those of the magnetic state, whose order, uneven filling of the orbitals or slight distortion can give a site a gradient or an asymmetry that the structure's symmetry forbids. Where it makes a site's atoms differ, the largest is given. An NQR line leaves out the hyperfine field of that order, which would split it.", "The remaining notes are on the crystal's structure and ground state.", "With spin–orbit coupling a gap in r²SCAN+U is usually too narrow, so it needn't be nearer the real one than the gap without.", "r²SCAN+U can choose the wrong magnetic order, or give one to a crystal that really has none."], "caution": "The crystal's structure or ground state is in some doubt; see the notes after the results.", "values": {"sites": {"Rb": {"Vzz_1e21_V_per_m2": 8.09, "asymmetry": 0.2, "isotope": "87Rb", "quadrupole_coupling_size_MHz": 26.1, "highest_NQR_line_MHz": 13.1}, "K": {"Vzz_1e21_V_per_m2": -2.63, "asymmetry": 0.29, "Vzz_axis": "along c (towards a neighbouring O)", "isotope": "39K", "quadrupole_coupling_size_MHz": 3.83, "highest_NQR_line_MHz": 1.94}, "Pu": {"Vzz_1e21_V_per_m2": null}, "O1": {"Vzz_1e21_V_per_m2": 5.63, "asymmetry": 0.17, "isotope": "17O", "quadrupole_coupling_size_MHz": 3.48, "highest_NQR_line_MHz": 1.04}, "O2": {"Vzz_1e21_V_per_m2": 5.59, "asymmetry": 0.48, "isotope": "17O", "quadrupole_coupling_size_MHz": 3.46, "highest_NQR_line_MHz": 0.997}}}, "structure": {"cell": {"a": 4.32, "b": 6.281, "c": 12.183}, "sites": [["Rb", "2a", 0, 0, 0], ["K", "4j", 0.5, 0, 0.2759], ["Pu", "2c", 0.5, 0.5, 0], ["O", "2d", 0.5, 0, 0.5], ["O", "8l", 0, 0.2148, 0.3867]], "relaxed_in": "r²SCAN+U (U = 1 eV on Pu)", "starting_structure": "a calculated one from the Alexandria database"}, "ground_state": {"method": "r²SCAN+U", "program": "dft", "energy_above_hull_meV_per_atom": 0, "magnetic_order": "antiferromagnetic"}, "notes_on_the_results": {"notes": ["In 10²¹ V/m², Vzz comes out as −52.3 (asymmetry 0.08) at Pu. That isn't given as a value, since the f shell may be partly filled, and this calculation can't be relied on for which of its orbitals are filled.", "The remaining notes are on the crystal's structure and ground state.", "The ground state's moments on plutonium are the spins alone, without the orbital moments that spin–orbit coupling brings. The real moments on plutonium, and their order, may be quite different, or they may vanish.", "The electrons with a U may settle in several states, and this is the lowest that a search found in this cell."]}, "run_times": {"this_property": ["r²SCAN+U single point with electric field gradients (18 atoms, 150 k-points, spin-polarised): 16 s on 16 vCPUs (AMD EPYC)."]}}